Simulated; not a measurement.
{"formula": "La3LuSe6", "space_group": "Pnnm", "property": "an insulator's quasiparticle gap, with spin–orbit coupling", "method": {"name": "G₀W₀ with spin–orbit coupling, starting from the crystal as relaxed in r²SCAN+rVV10", "program": "dft", "run_in": "G₀W₀ with spin–orbit coupling", "as_run": ["G₀W₀ from r²SCAN, by the DFT code, on the structure that r²SCAN+rVV10 relaxed in the DFT code, with the screening's full dependence on frequency and without phonons. Each band edge is then moved as spin–orbit coupling moves it in r²SCAN. G₀W₀'s gap includes the effect of the self-energy's off-diagonal terms."], "by_quantity": ["band gap, least direct gap: G₀W₀ from r²SCAN, plus r²SCAN's shift by spin–orbit coupling"], "in_general": "One step of many-body perturbation theory corrects the band edges, usually r²SCAN's. With elements beyond Ni, each then moves as spin–orbit coupling moves it in r²SCAN. Excitons and phonons are left out. On 23 heavy-atom crystals it missed measured gaps by 0.2 eV on average and 0.9 at worst, mostly too wide. Beyond those, CsF's was 0.8 too narrow. Those tests extrapolated the basis, where this calculation takes the DFT code's correction for it, and their errors needn't hold where compact d or f levels form a band edge. None of these tests had the self-energy's off-diagonal terms. The DFT code calculates the quasiparticle levels, and r²SCAN's with and without the coupling. Our own scripts extrapolate the first in k-points, apply the DFT code's correction for the incomplete basis and the effect of its off-diagonal terms, interpolate them onto the crystal's denser bands, and add the coupling's effect.", "caveats": ["No parameter was fitted to measurement, but r²SCAN is G₀W₀'s usual start here because it came nearest to measured gaps in tests, which may have included this crystal."]}, "caution": "Some of these results are doubtful; see the notes after them.", "values": {"band_gap_by_G₀W₀_plus_r²SCAN's_shift_by_spin–orbit_coupling_in_eV": 1.27, "least_direct_gap_by_G₀W₀_plus_r²SCAN's_shift_by_spin–orbit_coupling_in_eV": 1.27, "excess_of_the_least_direct_gap_over_the_band_gap_by_G₀W₀_plus_r²SCAN's_shift_by_spin–orbit_coupling_in_eV": 0}, "structure": {"cell": {"a": 14.684, "b": 17.66, "c": 4.166}, "sites": [["La", "4g", 0.2483, 0.1003, 0], ["La", "4g", 0.3191, 0.8492, 0], ["La", "4g", 0.4512, 0.2817, 0], ["Lu", "2a", 0, 0, 0], ["Lu", "2c", 0, 0.5, 0], ["Se", "4g", 0.1039, 0.2458, 0], ["Se", "4g", 0.1248, 0.89, 0], ["Se", "4g", 0.1865, 0.71, 0], ["Se", "4g", 0.187, 0.4772, 0], ["Se", "4g", 0.4091, 0.5774, 0], ["Se", "4g", 0.4767, 0.1046, 0]], "relaxed_in": "r²SCAN+rVV10", "starting_structure": "a measured one from the Crystallography Open Database"}, "notes_on_the_results": {"notes": ["G₀W₀ from r²SCAN, by the DFT code, on the structure that r²SCAN+rVV10 relaxed in the DFT code, with the screening's full dependence on frequency and without phonons. Each band edge is then moved as spin–orbit coupling moves it in r²SCAN. G₀W₀'s gap includes the effect of the self-energy's off-diagonal terms.", "Band gap in G₀W₀, with spin–orbit coupling: 1.27 eV, direct, at Γ. Without the coupling the band gap is 1.34 eV. The steps and the error that follow are of that gap.", "In r²SCAN without rVV10, G₀W₀'s two edge states lie 0.71 eV apart. With bare exact exchange in place of r²SCAN's exchange and correlation they would lie 6.4 eV apart, so screening and the bands' mixing together take back 5.1 eV. The quasiparticles' weights Z are 0.78 at the top and 0.79 at the bottom.", "Convergence: 6 k-points, with the screening and the empty bands cut off at 100 eV, give an unconverged 1.12 eV between the two states that form the edges once the basis is corrected, but before the bands mix. Extrapolating the mesh, from 4 and 6 points, changes that by +0.01 eV. The DFT code's own correction for the incomplete basis, taken from two further runs on that finer mesh, one without it and one with it and with the program's own choice of bands and screening cutoff, changes it by +0.22 eV. The self-energy's off-diagonal terms, which let the bands mix, are from one more run on that mesh, with more bands, and change the gap by −0.02 eV. The numerical error is about ±0.25 eV, mostly from the basis. That error's share from the basis isn't measured for this crystal, but is taken as 40% of the correction, and at least 0.25 eV. That of the mixing is taken as 1% of the gap.", "r²SCAN can mix the empty f levels of La with the d levels, which the off-diagonal terms can undo. The weights Z, the gaps between the same states and any remark on the bands' order are for the states before they mix. The compact f levels of La and Lu converge very slowly with the basis in GW, so where they form a band edge, the gap rests on the DFT code's correction for that basis, and may be off by a few tenths of an eV. But its accuracy isn't established for Lu, where the error may be larger.", "The self-energy's off-diagonal terms, which G₀W₀ usually leaves out, are included here. They change its band gap by −0.02 eV, and that figure may be off by an amount that isn't measured for this crystal."], "on_the_method": {"caveats": ["r²SCAN can mix the empty f levels of La with the d levels, which the off-diagonal terms can undo. The weights Z, the gaps between the same states and any remark on the bands' order are for the states before they mix. The compact f levels of La and Lu converge very slowly with the basis in GW, so where they form a band edge, the gap rests on the DFT code's correction for that basis, and may be off by a few tenths of an eV. But its accuracy isn't established for Lu, where the error may be larger.", "The self-energy's off-diagonal terms, which G₀W₀ usually leaves out, are included here. They change its band gap by −0.02 eV, and that figure may be off by an amount that isn't measured for this crystal.", "The numerical error is about ±0.25 eV, mostly from the basis. That error's share from the basis isn't measured for this crystal, but is taken as 40% of the correction, and at least 0.25 eV. That of the mixing is taken as 1% of the gap."], "uncertainty_of_the_calculation": {"band gap": "0.25 eV"}}}, "run_times": {"this_calculation": ["G₀W₀@r²SCAN quasiparticle energies with their ground state, 2 runs (40 atoms, 2,761 bands, 100 eV screening cutoff): 3.2 min (4 k-points) and 3.4 min (6 k-points) on 60 vCPUs (AMD EPYC).", "G₀W₀@r²SCAN quasiparticle energies without the basis correction, with their ground state (40 atoms, 6 k-points, 2,761 bands, 100 eV screening cutoff): 14 min on 16 vCPUs (Intel Xeon).", "G₀W₀@r²SCAN quasiparticle energies with the basis correction, with their ground state (40 atoms, 6 k-points, 1,801 bands, 100 eV screening cutoff): 3.0 min on 16 vCPUs (Intel Xeon).", "G₀W₀@r²SCAN quasiparticle energies with the basis correction and off-diagonal terms, with their ground state (40 atoms, 6 k-points, 2,110 bands, 100 eV screening cutoff): 17 min on 16 vCPUs (Intel Xeon).", "r²SCAN+rVV10 single point with band energies (40 atoms, 24 k-points, bands at 3 k-points): 23 s on 16 vCPUs (AMD EPYC).", "r²SCAN single point (40 atoms, 8 k-points): 35 s on 4 vCPUs (AMD EPYC).", "r²SCAN single point (40 atoms, 40 k-points): 27 s on 16 vCPUs (AMD EPYC).", "r²SCAN single point with band energies, 2 runs (40 atoms, 24 k-points): 25 s (bands at 5 k-points) and 65 s (bands at 68 k-points) on 16 vCPUs (AMD EPYC).", "r²SCAN+SOC single point with band energies (40 atoms, 20 k-points, with a search for the band edges over many further k-points): 3.0 min on 16 vCPUs (AMD EPYC).", "Together these used 17 vCPU-hours."]}}